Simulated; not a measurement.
{"formula": "EuRuOsP2", "space_group": "I-4m2", "property": "optical response and colour of a metal", "method": {"name": "r²SCAN", "program": "dft", "known_error": "In our tests on 21 metals, its reflectance near 633 nm missed the measured one by 4 percentage points in the median, but by 19 to 28 in copper, TiN and AuAl₂, and in an earlier test by 38 in VN."}, "notes": ["The spectrum is that of independent particles, without local fields or spin–orbit coupling. The free electrons' damping isn't calculated, but taken as 0.1 eV. The transitions between bands are smeared by 0.1 eV, and their lifetimes, which would smooth peaks and dips, are left out.", "A reflectance is a flat surface's at normal incidence, and the colour is that of its mirror reflection in daylight. They and ε are means over polarisations. The film is free-standing and has that mean ε, and the sunlight is AM1.5G. The sphere is far smaller than the wavelength, and a value for a range is a mean over photon energy. The dip is the lowest clear local minimum from 390 to 750 nm, and its place is only rough.", "These are the figures of the magnetic order that is given, and can change much with that order. The plasma energy and colour can be far off if the moments are false. r²SCAN misplaces the f levels of Eu, so the transitions from or to them are unreliable.", "The lowest plasmon is taken as the first energy at which ε₁ rises through zero with an ε₂ under 2, or under 5 if that zero is sharp. The strongest peak of energy loss can lie far higher. Over 8 eV ε₁ often grazes zero, so the plasmon can be many eV wide, and another zero could have counted. Its energy hasn't been tested against measurement.", "The remaining notes are on the crystal's structure and ground state.", "r²SCAN puts Eu's filled 4f levels too high, which narrows the gap of a compound of divalent Eu or closes it, and its volume can be 5% too small.", "r²SCAN can choose the wrong magnetic order in a metal."], "structure": {"cell": {"a": 4.039, "c": 10.763}, "sites": [["Eu", "2a", 0, 0, 0], ["Ru", "2c", 0, 0.5, 0.25], ["Os", "2d", 0, 0.5, 0.75], ["P", "4e", 0, 0, 0.3558]], "relaxed_in": "r²SCAN", "starting_structure": "a calculated one from the Open Quantum Materials Database"}, "values": {"unscreened_plasma_energy_of_free_electrons_eV": 3.63, "least_unscreened_plasma_energy_over_polarisations_eV": 3.53, "polarisation_of_plasmon_and_onset": "none, as they are those of the mean ε", "lowest_plasmon_eV": 19.24, "interband_onset_eV": null, "reflectance_percent": {"450 nm": 40, "550 nm": 41, "633 nm": 42, "650 nm": 43}, "permittivity_at_633_nm": {"ε1": 5.0, "ε2": 13}, "dip_in_reflectance": {"wavelength_nm": 460, "reflectance_percent": 40}, "interband_ε2": {"0.5 eV": 30, "0.75 eV": 29, "1 eV": 19, "1.25 eV": 14, "1.5 eV": 16, "2 eV": 13, "3 eV": 14, "5 eV": 8.0}, "colour_CIELAB": {"L*": 70, "a*": 1, "b*": 1, "C*": 1}, "sunlight_absorbed_by_an_opaque_piece_percent": 52, "daylight_through_a_10_nm_film_percent": 34, "width_of_hyperbolic_range_eV": 0.0, "absorption_of_a_small_sphere_in_water_um2_per_um3": {"400 to 700 nm": 16, "700 to 1350 nm": 7.2}, "mean_interband_ε2_from_800_to_2500_nm": 21}, "ground_state": {"method": "r²SCAN", "program": "dft", "energy_above_hull_meV_per_atom": 0, "magnetic_order": "ferromagnetic"}, "notes_on_the_results": {"notes": ["The free electrons' plasma energy is 3.63 eV (3.5 across c and 3.8 along c). The mean ε₁ first rises through zero at 1.17 eV, but with an ε₂ of 15 that is too damped to count as a plasmon. The lowest zero that is sharp, or has little loss, is the plasmon at 19.24 eV.", "Up to 8 eV, the mean ε₂ of the transitions between bands has local peaks of 15 at 3.0 eV and 9.7 at 5.4 eV. It is already over 1 at 0.3 eV, the lowest energy that is looked at, so no onset is given. A clear window, in which it stays under 1 just above the plasmon, is looked for only where the plasmon lies under 5 eV.", "At 633 nm, depending on the polarisation, it reflects 43% across c and 39% along c, a contrast of 4 points.", "The absorption of a small sphere of it in water has no strong, clear peak between 0.5 and 5 eV, but rises to 33 μm² per μm³ by 5 eV. The sphere's plasmon needs ε₁ near −3.5 and a small ε₂.", "From 5.85 eV to 7.45 eV, ε₁ is negative for one polarisation and positive for another, and that is the widest of several such stretches. But to count as hyperbolic it has to be larger in size than ε₂ in both, and no such range is 0.05 eV wide. Within that stretch it comes nearest at 6.78 eV, where ε is −0.85 + 6.6i across c and 1.3 + 10i along c."]}, "run_times": {"this_property": ["r²SCAN single point with independent-particle optics (5 atoms, 972 k-points, 486-point k-mesh for the optics, 84 bands, k·p interpolation between the k-points, spin-polarised): 68 s on 4 vCPUs (AMD EPYC)."]}}